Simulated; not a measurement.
{"formula": "NaPu4O12", "space_group": "P-1", "property": "relaxed structure and formation energy", "method": {"name": "r²SCAN+U (U = 1 eV on Pu)", "program": "dft", "known_error": "On 18 oxides and halides of Np and Pu in our tests, each left out of the fit of its elements' energies, it missed measured formation enthalpies by 0.04 eV per atom on average, but, partly against estimated enthalpies, it put some halides 0.05 to 0.27 too low."}, "notes": ["A learned potential took the relaxation's first steps, and DFT finished it. No distortion of lower symmetry was looked for, except any that an order of spins or orbitals brings, so the crystal may be unstable against one.", "The values with spin–orbit coupling rest on a further run, with no atom moved and the spins started along c. All the others leave it out.", "The hull is built from a list of measured and predicted phases of these elements, in the same method. Most of those were relaxed by a learned potential and then loosely by DFT, which in a few left the potential's cell as it was.", "The energies of the metals with a U, and of O₂, F₂ and Cl₂, each have a shift that is fitted to measured formation enthalpies.", "The density takes Pu's mass number as 244.", "A label such as Pu1 counts that element's sites, in the structure's order.", "The formation energy is relative to bcc Na, Pu's fitted energy and O₂'s fitted energy.", "Our list of phases has no other structure of this formula, so none was compared.", "The moments on plutonium are the spins alone, without the orbital moment, which opposes the spin and is usually as large or larger. The real moments on plutonium, and their order, may be quite different, or they may vanish.", "Plutonium has no stable isotope, so this crystal is radioactive.", "The formation energy isn't corrected for spin–orbit coupling.", "In our tests on NpO₂ and PuO₂, the gap in r²SCAN+U was 0.9 to 1.4 eV too narrow (against the measured gaps in McCleskey et al., J. Appl. Phys. 113, 013515, 2013).", "With spin–orbit coupling a gap in r²SCAN+U is usually too narrow, so it needn't be nearer the real one than the gap without.", "r²SCAN+U can choose the wrong magnetic order, or give one to a crystal that really has none.", "With a U, an order of the f orbitals can distort a crystal far more than it really does."], "caution": "Some of these results are doubtful; see the notes after them.", "structure": {"cell": {"a": 6.801, "b": 7.15, "c": 7.22, "alpha": 110.08, "beta": 108, "gamma": 108.05}, "sites": [["Na", "1a", 0, 0, 0], ["Pu", "1b", 0, 0, 0.5], ["Pu", "1c", 0, 0.5, 0], ["Pu", "1d", 0.5, 0, 0], ["Pu", "1h", 0.5, 0.5, 0.5], ["O", "2i", 0.0788, 0.829, 0.3058], ["O", "2i", 0.1641, 0.4109, 0.186], ["O", "2i", 0.2112, 0.9684, 0.7927], ["O", "2i", 0.2703, 0.6685, 0.0053], ["O", "2i", 0.3043, 0.3321, 0.5737], ["O", "2i", 0.4574, 0.1702, 0.2432]], "relaxed_in": "r²SCAN+U (U = 1 eV on Pu)", "before_relaxation": {"source": "a calculated one from the Alexandria database", "space_group": "Immm", "cell": {"a": 8.152, "b": 8.227, "c": 8.233}, "sites": [["Na", "2a", 0, 0, 0], ["Pu", "8k", 0.25, 0.25, 0.25], ["O", "8l", 0, 0.2794, 0.2787], ["O", "8m", 0.2107, 0, 0.2371], ["O", "8n", 0.214, 0.255, 0]]}}, "values": {"formation_energy_eV_per_atom": -2.59, "energy_above_hull_meV_per_atom": 149, "band_gap_eV": 1.07, "gap_is_direct": false, "least_direct_gap_eV": 1.12, "density_g_per_cm3": 7.13, "volume_Å3_per_atom": 16.33, "magnetic_order": "ferrimagnetic", "kind_of_order_is_decided_in_this_method": true, "net_moment_μB_per_formula_unit": 7.0, "band_gap_with_spin_orbit_eV": 0.72, "dimensions_of_bonding": 3, "is_polar": false, "nearest_neighbours_Å": {"Pu–O": 1.84, "Na–O": 2.38}, "neighbours": {"Na": "8 O at 2.38 to 2.86 Å [distorted NaO₈ cube; 4 more O at 3.42 to 3.46 Å]", "Pu1 and Pu4": "6 O (2 at 1.84 to 1.86 and 4 at 2.29 to 2.38 Å, the nearest two 180° apart) [PuO₆ octahedron, uneven bonds, angles 81 to 99°]", "Pu2": "6 O (2 at 1.84, 2 at 1.89 and 2 at 2.37 Å) [PuO₆ octahedron, uneven bonds]", "Pu3": "6 O (2 at 1.93, 2 at 1.96 and 2 at 2.42 Å) [PuO₆ octahedron, uneven bonds, angles 87 to 93°]", "O1 and O6": "2 Pu (1 at 1.86 to 1.93 and 1 at 2.31 to 2.37 Å) (153 to 154° apart) and 1 Na at 2.66 to 2.86 Å", "O2 and O3": "2 Pu (1 at 1.89 to 1.96 and 1 at 2.29 to 2.38 Å) and 1 Na at 2.38 to 2.45 Å", "O4 and O5": "2 Pu (1 at 1.84 and 1 at 2.37 to 2.42 Å) (148 to 154° apart)"}, "shortest_distances_of_other_pairs_Å": {"Na–Pu": 3.4}, "lowest_mixture_of_other_formulas": [{"formula": "PuO2", "space_group": "Fm-3m", "share_of_atoms": 0.529, "formation_energy_eV_per_atom": -3.613, "structure_is_from": "the Materials Project"}, {"formula": "Na2Pu2O7", "space_group": "P2_1/m", "share_of_atoms": 0.324, "formation_energy_eV_per_atom": -2.553, "structure_is_by_analogy": true}, {"formula": "O2", "share_of_atoms": 0.147}], "energy_above_that_mixture_meV_per_atom": 149}, "notes_on_the_results": {"notes": ["The crystal's relaxation began in space group Immm with 17 atoms in the primitive cell, and didn't keep that symmetry.", "Through its 8 O, Na shares edges with 8 Pu. Through its 6 O, each Pu shares edges with 2 Na, and corners with 6 Pu (Pu–O–Pu 148 to 154°).", "Occupations of the f shells' natural orbitals, out of 1 for each spin, with U = 1 eV on Pu: Pu3, majority 0.99, 0.98, 0.56, 0.49, 0.29, 0.18, 0.16 and minority 0.37, 0.34, 0.18, 0.14, 0.12, 0.09, 0.00; Pu4, majority 0.99, 0.98 × 2, 0.61, 0.27, 0.25, 0.07 and minority 0.41, 0.17, 0.16, 0.06, 0.04, 0.02, 0.00; Pu2, majority 0.99, 0.59, 0.56, 0.28, 0.24, 0.22, 0.19 and minority 0.53, 0.46, 0.26, 0.23, 0.22, 0.19, 0.00; Pu1, majority 0.99, 0.98 × 2, 0.60, 0.26, 0.25, 0.07 and minority 0.38, 0.18, 0.17, 0.06, 0.04, 0.03, 0.00. These 5f orbitals are found without spin–orbit coupling, which would mix them, so the real states are combinations of them.", "The electrons with a U may settle in several states, and this is the lowest that a search found in this cell. The orbitals with a U have less symmetry than the starting structure, and the atoms were free to follow.", "The band gap is indirect, from the zone-boundary point k = (0.5, −0.5, 0.5) to Γ. Both edges of the gap belong to the majority spin. The least direct gap within one spin lies at a point near k = (0.16, 0.19, −0.18). Here k is in the reciprocal axes of the conventional cell."]}, "run_times": {"relaxation_and_ground_state": ["The learned potential PET-OMat, first guess at the structure, which DFT may not use (17 atoms): 7 s on 4 vCPUs (AMD EPYC).", "r²SCAN+U single point, 8 runs (17 atoms, spin-polarised): from 41 s (3×3×3 k-mesh, light settings) to 2.3 min (32 k-points) on 4 vCPUs (Intel Xeon), summing to 11 min.", "r²SCAN+U single point, 53 runs: from 29 s (17 atoms, 80 k-points, spin-polarised, light settings) to 6.0 min (68 atoms, 24 k-points, spin-polarised, light settings) on 16 vCPUs (Intel Xeon), summing to 99 min.", "r²SCAN+U search for the lowest filling of the orbitals, 3 runs (17 atoms, spin-polarised, light settings): from 55 s (12 k-points) to 11 min (2×2×2 k-mesh) on 4 vCPUs (Intel Xeon), summing to 18 min.", "r²SCAN+U relaxation, 2 runs (17 atoms, spin-polarised): 13 min (80 k-points, 10 steps) and 31 min (4×4×4 k-mesh, 27 steps) on 16 vCPUs (Intel Xeon).", "r²SCAN+U single point, with its SCF unconverged (17 atoms, 48 k-points, spin-polarised): 2.4 min on 16 vCPUs (Intel Xeon).", "r²SCAN+U single point with band energies, 4 runs (17 atoms, spin-polarised): from 45 s (3×3×3 k-mesh, bands at 16 k-points) to 3.5 min (180 k-points, bands at 48 k-points) on 16 vCPUs (Intel Xeon), summing to 10 min.", "r²SCAN+U+SOC single point with band energies, 2 runs (17 atoms, 3×3×3 k-mesh): 5.5 min (bands at 16 k-points) and 23 min (with a search for the band edges over many further k-points) on 16 vCPUs (Intel Xeon).", "Together these used 51 vCPU-hours."]}}